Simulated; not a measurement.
{"formula": "SrGe7P12", "space_group": "R-3", "property": "band gap under pressure", "method": {"name": "r²SCAN, from cells of slightly less and more volume with the shape and atoms relaxed, at 0 K", "program": "dft", "known_error": "In our tests of r²SCAN on nine mostly stiff crystals without moments, the gap's dE/d ln V was on average 1.0 eV from the measured one and its dE/dP 7 meV per GPa, though a soft crystal's error per GPa can be many times that."}, "notes": ["The remaining notes are on the crystal's structure and ground state.", "The gap in r²SCAN is typically 20 to 30% too narrow, by our tests."], "caution": "Some of these results are doubtful; see the notes after them.", "values": {"gap_slope_with_pressure_meV_per_GPa": 10.8, "gap_slope_with_log_volume_eV": -0.53, "least_direct_gap_slope_with_log_volume_eV": -0.41, "hydrostatic_bulk_modulus_GPa": 49.0}, "structure": {"cell": {"a": 12.709, "c": 9.214}, "sites": [["Sr", "3a", 0, 0, 0], ["Ge", "3b", 0, 0, 0.5], ["Ge", "18f", 0.0302, 0.429, 0.0465], ["P", "18f", 0.0046, 0.5696, 0.7033], ["P", "18f", 0.0664, 0.8949, 0.6853]], "relaxed_in": "r²SCAN", "starting_structure": "a guess, made by putting other elements into another crystal's structure, and relaxing or resizing it with learned potentials"}, "ground_state": {"method": "r²SCAN", "program": "dft", "energy_above_hull_meV_per_atom": 0, "band_gap_eV": 1.24, "magnetic_order": "none"}, "notes_on_the_results": {"notes": ["With 2% less and more volume (steps of 0.02 in ln V), and the shape and atoms relaxed, the pressure changes by +1.02 and −0.94 GPa, which is a bulk modulus of 49.0 GPa. Each 1% of volume changes a by 0.30% and c by 0.40%.", "The r²SCAN gap changes by +9 meV when squeezed and by −12 meV when stretched, so dE/d ln V is −0.53 eV and dE/dP is 10.8 meV per GPa.", "The least direct gap changes by +5 meV when squeezed and by −11 meV when stretched, so its dE/d ln V is −0.41 eV and its dE/dP is 8.4 meV per GPa. The two sides differ, so that slope is rough.", "A slope of under 1 eV in the volume is within the method's error, so even its sign is unsure."]}, "run_times": {"this_property": ["r²SCAN relaxation in a fixed cell, 5 runs (20 atoms, 100 k-points): from 9 s (1 step) to 26 s (5 steps) on 16 vCPUs (AMD EPYC), summing to 81 s.", "r²SCAN single point with band energies, 3 runs (20 atoms, 3×3×3 k-mesh, bands at 32 k-points): 7 to 9 s each on 16 vCPUs (AMD EPYC), summing to 24 s.", "Together these used 28 vCPU-minutes."]}}